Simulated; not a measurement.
{"formula": "Ag2HgSiTe4", "space_group": "I-42m", "property": "relaxed structure and formation energy", "method": {"name": "r²SCAN+rVV10", "program": "dft", "known_error": "On compounds with a large volume per atom in our tests, it missed measured formation enthalpies by 0.06 eV per atom and volumes by 1.7% on average. Its competing phases and elements may have used any of our builds. Put on one zero, their energies agreed within 0.13 meV per atom in nine of ten, but about one magnetic run in fifty ended in another state."}, "notes": ["A learned potential took the relaxation's first steps, and DFT finished it. No distortion of lower symmetry was looked for, except any that an order of spins or orbitals brings, so the crystal may be unstable against one.", "The hull is built from a list of measured and predicted phases of these elements, in the same method. Most of those were relaxed by a learned potential and then loosely by DFT, which in a few left the potential's cell as it was.", "In our tests the cohesive energies of 22 transition metals missed by 0.4 eV per atom on average, and a compound carries its elements' errors in proportion.", "Our list of phases has no other structure of this formula, so none was compared.", "r²SCAN+rVV10 puts Cu's and Ag's filled d levels too high, so such a compound's gap is typically 0.6 to 1.1 eV too narrow, and can close.", "With spin–orbit coupling a gap in r²SCAN+rVV10 is usually too narrow, so it needn't be nearer the real one than the gap without."], "caution": "Some of these results are doubtful; see the notes after them.", "values": {"formation_energy_eV_per_atom": -0.097, "energy_above_hull_meV_per_atom": 15, "cohesive_energy_eV_per_atom": 2.84, "band_gap_eV": 0.23, "gap_is_direct": true, "least_direct_gap_eV": 0.23, "density_g_per_cm3": 6.4, "volume_Å3_per_atom": 30.98, "magnetic_order": "none", "formation_energy_with_spin_orbit_eV_per_atom": -0.094, "band_gap_with_spin_orbit_eV": 0.0, "states_at_fermi_level_with_spin_orbit_per_eV_per_atom": 0.003, "dimensions_of_bonding": 3, "is_polar": false, "nearest_neighbours_Å": {"Si–Te": 2.53, "Ag–Te": 2.75, "Hg–Te": 2.87}, "neighbours": {"Ag": "4 Te at 2.75 Å [AgTe₄ tetrahedron]", "Hg": "4 Te at 2.87 Å [HgTe₄ tetrahedron, angles 107 to 115°]", "Si": "4 Te at 2.53 Å [SiTe₄ tetrahedron, angles 105 to 112°]", "Te": "1 Si at 2.53 Å, 2 Ag at 2.75 Å and 1 Hg at 2.87 Å"}, "lowest_mixture_of_other_formulas": [{"formula": "Ag8SiTe6", "space_group": "Pmn2_1", "share_of_atoms": 0.469, "formation_energy_eV_per_atom": -0.085, "structure_is_from": "Alexandria"}, {"formula": "Hg2SiTe4", "space_group": "I-4", "share_of_atoms": 0.438, "formation_energy_eV_per_atom": -0.147, "structure_is_by_analogy": true}, {"formula": "SiTe2", "space_group": "P2_1/c", "share_of_atoms": 0.094, "formation_energy_eV_per_atom": -0.082, "structure_is_by_analogy": true}], "energy_above_that_mixture_meV_per_atom": 15}, "structure": {"cell": {"a": 6.278, "c": 12.58}, "sites": [["Ag", "4d", 0, 0.5, 0.25], ["Hg", "2a", 0, 0, 0], ["Si", "2b", 0, 0, 0.5], ["Te", "8i", 0.2271, 0.2271, 0.378]], "relaxed_in": "r²SCAN+rVV10", "before_relaxation": {"source": "a calculated one, made by putting other elements into a structure from the Materials Project or the Crystallography Open Database and relaxing it with the learned potential PET-OMat", "space_group": "I-42m", "cell": {"a": 6.393, "c": 12.739}, "sites": [["Ag", "4d", 0, 0.5, 0.25], ["Hg", "2a", 0, 0, 0], ["Si", "2b", 0, 0, 0.5], ["Te", "8i", 0.2261, 0.2261, 0.3774]]}}, "notes_on_the_results": {"notes": ["The values with spin–orbit coupling rest on a further run, with no atom moved. All the others leave it out. The states at the Fermi level that it has with the coupling are averaged over about 0.1 eV, and the mesh of k-points doesn't resolve so few.", "With a gap as narrow as this crystal's, r²SCAN+rVV10 can put the wrong valley lowest, as it does in Ge.", "Through its 4 Te, Ag shares corners with 4 Ag (Ag–Te–Ag 108°), 4 Hg and 4 Si. Through its 4 Te, Hg shares corners with 8 Ag and 4 Si. Through its 4 Te, Si shares corners with 8 Ag and 4 Hg.", "The formation energy is relative to fcc Ag, solid Hg, diamond Si and trigonal Te.", "The relaxed crystal is itself among the listed phases, one from Alexandria.", "No moments survive from a start with parallel spins.", "The band gap is direct, at Γ.", "With spin–orbit coupling any gap is at most 0.05 eV."]}, "run_times": {"relaxation_and_ground_state": ["The learned potential PET-MAD, first guess at the structure, which DFT may not use (8 atoms): 14 s on 4 vCPUs (AMD EPYC).", "r²SCAN+rVV10 single point, 6 runs (8 atoms): from 7 s (75 k-points, light settings) to 19 s (75 k-points, spin-polarised, light settings) on 4 vCPUs, summing to 77 s.", "r²SCAN+rVV10 relaxation (8 atoms, 75 k-points, 5 steps): 23 s on 4 vCPUs (Intel Xeon Platinum 8488C).", "r²SCAN+rVV10 single point with band energies, 4 runs (8 atoms, 5×5×5 k-mesh): from 8 s (bands at 11 k-points) to 40 s (bands at 61 k-points) on 4 vCPUs, summing to 66 s.", "r²SCAN+rVV10+SOC single point with band energies, 2 runs (8 atoms, 75 k-points): 39 s (bands at 7 k-points) and 53 s (with a search for the band edges over many further k-points) on 4 vCPUs (Intel Xeon 6975P-C).", "r²SCAN+rVV10+SOC single point with density of states (8 atoms, 75 k-points, 600-point k-mesh for the density of states): 2.3 min on 4 vCPUs (AMD EPYC 9R45).", "Together these used 27 vCPU-minutes."]}}